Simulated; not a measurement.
{"formula": "GeN2", "space_group": "Pa-3", "property": "point defect", "of": {"defect": "Ge vacancy"}, "method": {"name": "HSE06 supercell at one k-point, with the atoms held where r²SCAN left them after a search in PBEsol, and corrected for its size", "program": "VASP 6.6.1, with our DFT code for the band gap and the permittivities, and pydefect 0.10.1 for the correction"}, "notes": ["VASP then ran HSE06 on six of the defect's structures and on the perfect cell, with the atoms held. Those are the states that were stable in r²SCAN or might become so, and the hybrid hasn't tested any other charge. The valence-band top is the perfect cell's highest level, moved by r²SCAN's step from its k-point to the true top, and the gap of 3.9 eV is HSE06's by our DFT code.", "Each charge's spin was chosen at a k-point that splits degenerate levels, and in PBEsol unless another came close there, so a higher one may be the true one.", "The remaining notes are on the crystal's structure and ground state.", "The gap in r²SCAN is typically 20 to 30% too narrow, by our tests."], "caution": "Some of these results are doubtful; see the notes after them.", "values": {"host_band_gap_eV": 3.86, "stable_charges": null, "transition_levels": [{"charges": "+1/-1", "above_valence_band_eV": null, "below_conduction_band_eV": null}, {"charges": "-1/-2", "above_valence_band_eV": null, "below_conduction_band_eV": null}, {"charges": "-2/-3", "above_valence_band_eV": 1.25, "below_conduction_band_eV": 2.61}, {"charges": "-3/-4", "above_valence_band_eV": 1.49, "below_conduction_band_eV": 2.37}]}, "structure": {"cell": {"a": 4.678}, "sites": [["Ge", "4a", 0, 0, 0], ["N", "8c", 0.4103, 0.4103, 0.4103]], "relaxed_in": "r²SCAN", "starting_structure": "a calculated one from the Open Quantum Materials Database"}, "ground_state": {"method": "r²SCAN", "program": "our DFT code", "energy_above_hull_meV_per_atom": 325, "magnetic_order": "none"}, "notes_on_the_results": {"notes": ["Charges from +2 to −4 were calculated, in a supercell of 108 atoms whose images lie 10.5 Å apart. There, at one mean-value k-point, away from Γ, VASP relaxed 22 defect structures with PBEsol, and then, with r²SCAN, the best at each charge that the defect held. A relaxation stops, often at its first step in the second functional, once it is predicted to gain under 4 meV more in the first or 8 meV in the second, and that gain is counted. One that runs out of steps may have up to 50 meV left. The size correction (after Kumagai and Oba) uses a static permittivity of 14.8.", "The study in r²SCAN has these doubts. A separate search, for the crystal's doping limits, found this defect lower, with a formation energy at the valence-band top of 6.58 eV at a charge of +1. So which charges are stable isn't settled, nor is any level or energy that this undercuts. Two or more of the vacancy's holes can bond the anions around it in many ways, and the search began from few of those. In our tests on cations' vacancies a wider one lowered some states by over 1 eV, and changed the stable charges of 25 of 38, mostly by adding a positive one low in the gap. So at the charges that hold that many holes the energy may be too high, and a stable charge or a level may be missing or wrong. The hybrid ran only on its structures, so a level beside a charge of +1, 0 and −1 isn't settled here either.", "As the Fermi level rises through the gap, the defect's charge seems to go from +1 to −1, then −2, then −3, then −4. (+1/−1) isn't settled, and came out 0.56 eV above the valence-band top and 3.29 eV below the conduction-band bottom. It takes more than one electron at once (negative U), and there the charge 0 lies 0.47 eV higher. (−1/−2) isn't settled, and came out 0.99 eV above the valence-band top and 2.87 eV below the conduction-band bottom. (−2/−3) lies 1.25 eV above the valence-band top and 2.61 eV below the conduction-band bottom. (−3/−4) lies 1.49 eV above the valence-band top and 2.37 eV below the conduction-band bottom.", "Counting from the valence-band top, the study from r²SCAN's energies, in the same gap, has (0/−1) not settled; (−1/−2) at 0.51 eV; (−2/−3) at 1.55 eV; (−3/−4) at 1.82 eV.", "At a charge of −1, with three unpaired electrons and 64% of the atoms' spin on six N, its 6 nearest N (at first 2.01 Å away) move about 0.1 Å outwards. At a charge of +1, with three unpaired electrons and 58% of the atoms' spin on five N, its 6 nearest N (at first 2.01 Å away) move about 0.1 Å outwards. At a charge of −2, with two unpaired electrons and 65% of the atoms' spin on six N, its 6 nearest N (at first 2.01 Å away) move about 0.05 Å outwards. At a charge of −3, with one unpaired electron and 60% of the atoms' spin on four N, its 6 nearest N (at first 2.01 Å away) move about 0.1 Å outwards. At a charge of −4, its 6 nearest N (at first 2.01 Å away) move about 0.1 Å outwards.", "At a charge of +1, HSE06 leaves a force of 1.2 eV/Å, net of any in the perfect cell, on an atom, so that state might gain up to some tenths of an eV by relaxing.", "HSE06 often makes so wide a gap too narrow, by a few tenths of an eV or, in the widest, by over 2 eV, so levels may lie further from one edge or both than is given, and one just inside the true gap may be missed."], "on_the_method": {"known_error": "This sort of defect wasn't checked systematically, but donors' levels deeper than 0.1 eV were 0.3 eV from measured ones on average, and anion vacancies' 0.5 eV."}}, "run_times": {"this_property": ["Our DFT code, r²SCAN single point (12 atoms, 5×5×5 k-mesh): 8 s on 4 vCPUs (Intel Xeon).", "Our DFT code, HSE06 single point with band energies, 2 runs (12 atoms, 5×5×5 k-mesh): 10 s (bands at 1 k-point) and 20 s (bands at 2 k-points) on 16 vCPUs (Intel Xeon).", "Our DFT code, r²SCAN single point with band energies (12 atoms, 250 k-points, bands at 4 k-points): 6 s on 4 vCPUs (Intel Xeon 6975P-C).", "Our DFT code, r²SCAN DFPT Γ-point phonons, permittivity and Born charges with their ground state (12 atoms, 5×5×5 k-mesh, further k-points of its own for the field's response): 16 s on 16 vCPUs (AMD EPYC).", "pydefect, finite-size charge corrections, 28 runs: 1 to 3 s each on 4 vCPUs (AMD EPYC), summing to 63 s.", "Its runs, timed or not, include those on the perfect crystal, and the semilocal search for the defect's structures."]}}